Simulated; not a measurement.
{"formula": "Ba2NdMoO6", "space_group": "P-1", "property": "altermagnetism and spin splitting", "method": {"name": "r²SCAN+U (U = 2.7 eV on Mo)", "program": "our DFT code", "known_error": "Its classing of a given order agreed with a second analysis for all 137 antiferromagnets in our tests, so it is as sure as the calculated order and structure."}, "notes": ["In the calculated order, spins are opposed in half of the Mo–Mo pairs at 6.01 Å and in half at 6.04 Å. The real crystal's pattern can be another.", "The class leaves out the moments of the 4f electrons that are held in the core, and so holds only while those have no order of their own.", "The remaining notes are on the crystal's structure and ground state.", "The crystal's structure is within 0.1 Å of space group C2/m.", "Nd is calculated as trivalent, with its 4f electrons held in the core, so their moment and levels are left out. Its PAW file is pslibrary's, regenerated with an added f projector that was set by agreement with VASP.", "The gap in r²SCAN+U may be too narrow, but a U on Mo or W can also open a gap in a crystal that is really a metal.", "r²SCAN+U can choose the wrong magnetic order, or give one to a crystal that really has none.", "A U can give moments to a compound with one d electron that really has none, as it does the metal SrVO₃, and VO₂, whose ions really pair."], "structure": {"cell": {"a": 6.042, "b": 6.007, "c": 6.081, "alpha": 59.7, "beta": 59.82, "gamma": 88.65}, "sites": [["Ba", "2i", 0.2591, 0.7552, 0.4929], ["Nd", "1a", 0, 0, 0], ["Mo", "1e", 0.5, 0.5, 0], ["O", "2i", 0.2177, 0.6636, 0.055], ["O", "2i", 0.3013, 0.2394, 0.4643], ["O", "2i", 0.3039, 0.2341, -0.0021]], "relaxed_in": "r²SCAN+U (U = 2.7 eV on Mo)", "starting_structure": "a measured one from the Crystallography Open Database"}, "values": {"is_altermagnet_without_4f_moments": false, "largest_spin_moment_within_a_sphere_without_4f_moments_μB": 0.52}, "ground_state": {"method": "r²SCAN+U", "program": "our DFT code", "energy_above_hull_meV_per_atom": 4, "magnetic_order_without_4f_moments": "antiferromagnetic"}, "notes_on_the_results": {"notes": ["It isn't an altermagnet, since a translation takes one spin's atoms to the other's, which makes the two spins' bands the same at every k-point. None of the orders that were searched is one."]}}